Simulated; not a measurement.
{"formula": "HfZr3N4", "space_group": "R-3m", "property": "surface energy and work function", "of": {"face": "(0 1 -1 8)", "termination": "HfZr3N4, with HfZr3N4 at 2.29 Å beneath it as cut"}, "method": {"name": "r²SCAN on a slab", "program": "dft", "known_error": "In our r²SCAN tests, work functions were 0.2 eV too low on average and up to 0.7 (37 faces of 16 crystals), and five elements' mean surface energies within 21% of measurement; compounds' are untested."}, "notes": ["The surface stress is rough: in our test on one face of a metal, it went from 0.8 to 1.9 N/m with the mesh and the thickness.", "The cut breaks 23.9 Zr–Zr (3.23 to 3.24 Å), 14.4 Zr–N (2.28 to 2.32 Å), 9.6 Hf–Zr (3.23 Å), 4.8 Hf–Hf (3.23 Å) and 4.8 Hf–N (2.25 Å) bonds per nm², for the two new faces together.", "The slab is bare and stoichiometric. A learned potential (PET-OMat) chose its cut and starting positions, from which r²SCAN relaxed it. A reconstruction may have been missed, and no other thickness was tried.", "The values leave out spin–orbit coupling."], "structure": {"cell": {"a": 3.231, "c": 31.705}, "sites": [["Hf", "3a", 0, 0, 0], ["Zr", "3b", 0, 0, 0.5], ["Zr", "6c", 0, 0, 0.2501], ["N", "6c", 0, 0, 0.1249], ["N", "6c", 0, 0, 0.3733]], "relaxed_in": "r²SCAN", "starting_structure": "a calculated one from the Alexandria database", "slab": {"atoms": 40, "thickness_A": 11.4, "surface_cell": {"a": 3.23, "b": 12.94, "gamma": 90.0}}}, "values": {"surface_energy_J_per_m2": 1.59, "work_function_eV": 2.14, "tensile_surface_stress_averaged_over_directions_N_per_m": 4.1, "outer_atoms_move_out_from_slab_middle_A": {"N": 0.07, "Zr": -0.11, "Hf": -0.13}}, "ground_state": {"method": "r²SCAN", "program": "dft", "energy_above_hull_meV_per_atom": 33, "magnetic_order": "none"}, "run_times": {"this_property": ["The learned potential PET-OMat, first guess at the structure, which DFT may not use (8 atoms): 9 s on 4 vCPUs (AMD EPYC).", "The learned potential PET-OMat, screening and relaxations of candidate slabs, 3 runs (at most 112 atoms): from 24 s (1 face) to 3.8 min (14 faces) on 16 vCPUs (AMD EPYC), summing to 5.0 min.", "r²SCAN relaxation in a fixed cell (40 atoms, 36 k-points, cell with vacuum, 8 steps): 38 s on 16 vCPUs (AMD EPYC).", "r²SCAN single point, 2 runs: 2.1 min (8 atoms, 2,465 k-points) and 2.2 min (40 atoms, 85 k-points, cell with vacuum) on 4 vCPUs (Intel Xeon 6975P-C).", "r²SCAN relaxation in a fixed cell, 5 runs (cell with vacuum): from 18 s (16 atoms, 84 k-points, 5 steps) to 3.1 min (64 atoms, 24 k-points, 7 steps) on 16 vCPUs (AMD EPYC), summing to 8.0 min.", "r²SCAN single point, 8 runs: from 18 s (16 atoms, 170 k-points, cell with vacuum) to 3.6 min (64 atoms, 54 k-points, cell with vacuum) on 16 vCPUs (AMD EPYC), summing to 10 min.", "Together these used 6.6 vCPU-hours.", "These runs were for 6 cuts of its faces together."]}}